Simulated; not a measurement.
{"formula": "NaCo3(HPO4)2(PO4)", "space_group": "C2/c", "property": "band gap", "method": {"name": "HSE06, without phonons or spin–orbit coupling", "program": "dft", "known_error": "In our tests on 44 magnetic insulators of 3d metals, HSE06 missed the measured gap, mostly an edge of absorption, by 0.7 eV on average, and was usually too wide."}, "notes": ["Excitations within a partly filled d shell can absorb light far below this gap.", "Coordinates of k are in the reciprocal axes of the conventional cell.", "The remaining notes are on the crystal's structure and ground state.", "r²SCAN+U can choose the wrong magnetic order, or give one to a crystal that really has none."], "caution": "The crystal's structure or ground state is in some doubt; see the notes after the results.", "values": {"band_gap_eV": 4.5, "gap_type": "direct", "valence_top_at": "zone-boundary point k = (1, 0, −0.5)", "conduction_bottom_at": "zone-boundary point k = (1, 0, −0.5)", "least_direct_gap_eV": 4.5, "sizes_of_the_largest_moments_within_atomic_spheres_μB": {"Co": 2.68}}, "structure": {"cell": {"a": 11.87, "b": 12.093, "c": 6.539, "beta": 114.03}, "sites": [["Na", "4e", 0, 0.0445, 0.25], ["Co", "4e", 0, 0.7199, 0.25], ["Co", "8f", 0.2113, 0.1614, 0.6255], ["H", "8f", 0.1186, 0.4927, 0.8132], ["P", "4e", 0, 0.3156, 0.25], ["P", "8f", 0.2163, 0.1118, 0.1093], ["O", "8f", 0.0349, 0.2412, 0.4609], ["O", "8f", 0.108, 0.3911, 0.2683], ["O", "8f", 0.1426, 0.409, 0.8469], ["O", "8f", 0.1532, -0.0005, 0.5957], ["O", "8f", 0.1553, 0.1743, 0.8876], ["O", "8f", 0.215, 0.1792, 0.3048]], "relaxed_in": "r²SCAN+U (U = 2.3 eV on Co)", "starting_structure": "a calculated one from the Materials Project"}, "ground_state": {"method": "r²SCAN+U", "program": "dft", "energy_above_hull_meV_per_atom": 0, "band_gap_eV": 3.37, "magnetic_order": "antiferromagnetic", "kind_of_order_is_decided_in_this_method": false}, "notes_on_the_results": {"notes": ["The conduction bands are as low at the zone-boundary point k = (0, 0, 0.5), to within 0.01 eV.", "The remaining notes are on the crystal's structure and ground state.", "The magnetic order is undecided, since the lowest states are too close to rank with confidence."]}, "run_times": {"this_property": ["HSE06 single point with band energies (42 atoms, 12 k-points, bands at 5 k-points, spin-polarised): 3.0 min on 16 vCPUs (AMD EPYC)."]}}